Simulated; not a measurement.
{"property": "formation energy and charge levels of a defect in a 2D semiconductor or insulator", "host": "monolayer MoTe₂ (2H)", "formula": "MoTe2", "defect": "an adatom of Al", "symbol": "Al_ad", "series": ["Adatoms on monolayer MoTe₂, with what is put in changing", "Monolayers with Al as an adatom, with the host changing"], "method": "Plane-wave PAW DFT in our DFT code, on a free-standing monolayer that repeats only in its plane, with no symmetry and no vibrations. r²SCAN+rVV10 made 81 rough relaxations in a cell of 36 sites at one k-point, from different sites, remade bonds, random moves and net spins, and from the lowest neutral shapes among 120 relaxations in the learned potential PET-MAD and in another. r²SCAN+rVV10 relaxed the lowest few at each charge in the main cell of 108 sites at Γ, and HSE06, which has no dispersion here, relaxed the lowest few of those, and each charge's shape at the next. r²SCAN+rVV10 also tried HSE06's lowest. rev-vdW-DF2 relaxed only r²SCAN+rVV10's lowest, or failing that HSE06's. Each of these three functionals has its own lattice, which is held. Forces were brought under 0.025 eV/Å. The charges from −2 to +2 were tried. The screened hybrid is a single point on HSE06's structure. It is r²SCAN with a share of exact exchange that follows the sheet's calculated screening, from 5% at short range to 100% at long range. Spin–orbit coupling is only in the values that name it, which are single points with any moment along the normal. Each listed charge's lowest state in the main cell was tested by our DFT code's search for lower electronic states. A charged cell is corrected to a lone defect by our own form of the dielectric-slab correction (after Komsa and others, Phys. Rev. X 4, 031044), with r²SCAN+rVV10's static polarisabilities and the far atoms' potentials.", "lab_check_and_known_error": "This kind missed its lab check for levels, sites and ionisation energies, and passed it for the type of doping. The levels were measured by tunnelling in Mo and W dichalcogenides on substrates, while these sheets are free, and are themselves uncertain by 0.1 to 0.35 eV. With spin–orbit shifts added, HSE06's one-electron levels missed 21 measured depths by 0.30 eV on average (14% of the gap, against a mark of 10%), mostly by being shallower, and ordered 87% of clearly different pairs rightly. Its charge transition levels missed 12 by 0.29 eV (15%), the screened hybrid's by 0.27 (14%), and both ordered only 55% rightly. HSE06 had the measured type of doping in 24 of 26 cases, and the site, shape or spin in 10 of 14, some of them measured on thicker crystals, and two hosts' ionisation energies missed by 3% on average. Before doubtful measurements were set aside those were 25 of 29, 10 of 15 and, for three hosts, 6%. No formation energy was checked against a measurement. In r²SCAN+rVV10, and mostly in Mo and W dichalcogenides, a cell about twice as large moved formation energies and levels by 0.02 eV on average (under 1% of the mean energy or gap), though a shallow carrier's can move by 0.2. In that functional VASP repeated 49 formation energies to 0.02 eV on average (0.7% of their mean size), and 99 levels to under 0.01 eV (0.3% of the gap). In 59 cases from across this kind, a search with three times the starts found an HSE06 state that was over 0.1 eV lower (4% of a typical gap) at 10 of 195 charges, by up to 0.85 eV, though at none in a Mo or W dichalcogenide.", "definitions": "A defect counts as named while its guests stay near their sites and no other atom leaves its own by most of a bond. Other defects of the same atoms, such as swaps, weren't searched in full. Charge transition levels are thermodynamic, between the lowest shapes and spins found at each charge, and include the weakly screened energy of charging a sheet in vacuum. Of the band gaps, only the screened hybrid's and G₀W₀'s have that energy too, so a level just beyond another method's edge (a negative depth) can be inside a free sheet's gap. The screened hybrid's depths can be a few tenths of an eV too large, as its gap is mostly wider than G₀W₀'s and lacks spin–orbit coupling. A substrate or a dielectric would narrow the gap, and make donors and acceptors shallower. A carrier spreads over the cell if its mean weight on the outer half of the atoms is over 60% of that on all. A charge that is only such a carrier isn't counted, and a method that doesn't hold a charge has no value for its levels. A defect that is positive at mid-gap acts as a donor, and one that is negative as an acceptor, while a neutral one may still be a deep trap. There two charges are given where a level lies within 0.1 eV, and a neutral defect's spread carrier counts as given up. The screening length is 2π times the in-plane polarisability. One-electron levels are Kohn–Sham eigenvalues above that method's valence band, aligned by the far atoms with no charge correction. They're among the ten bands on either side of the last filled one, less those that spread over the cell. Without spin or spin–orbit coupling each holds two electrons. HSE06's solid reservoirs have r²SCAN+rVV10's cells, which are scaled to its own minimum unless they hold layers, chains or molecules. In a limit that is rich in one of the host's elements, the monolayer sets the other's, and no further compound is considered. A method in which the monolayer is unstable against its elements has no such limits. Heights count from the bent sheet, and nearest atoms are in Å from the defect's middle, with z along the normal. Moments are Hirshfeld's. A small v is a vacancy.", "notes": ["In HSE06 neutral Al_ad is metastable, since a separate search found the same atom 0.58 eV lower inside the layer. No barrier between them was calculated.", "Al_ad(0) has opposed moments in HSE06, which favours them, so it may be a broken-symmetry stand-in for the true spin state. Its largest moment is 0.8 μB there, and 0.6 in r²SCAN+rVV10.", "Al_ad(-1) is counted, in r²SCAN+rVV10 and the runs that start from it, with a net spin of 2 μB.", "Al_ad(-1) has another spin within 0.05 eV in HSE06, so its spin is undecided.", "Al_ad(-1) has opposed moments in HSE06, which favours them, so it may be a broken-symmetry stand-in for the true spin state. Its largest moment is 1.0 μB there, and 0.8 in r²SCAN+rVV10.", "At the charge +2, r²SCAN+rVV10 didn't hold a further hole at the defect.", "In HSE06 the level to the charge -2 lies well inside the conduction band, and isn't listed.", "In HSE06 and the screened hybrid the charge -1 is stable over less than 0.15 eV, which is within the method's error."], "host_values": {"lattice_constants_Å": {"HSE06": [3.512], "r²SCAN+rVV10": [3.54], "rev-vdW-DF2": [3.538]}, "bonds_in_HSE06_Å": {"Mo–Te": [2.7]}, "band_gap_eV": {"HSE06": 1.57, "screened hybrid": 1.9, "r²SCAN+rVV10": 1.17, "rev-vdW-DF2": 1.11, "r²SCAN+rVV10 with spin–orbit coupling": 1.04, "G₀W₀ from r²SCAN, on HSE06's structure": 1.67}, "valence_band_from_the_vacuum_eV": {"HSE06": -5.22, "screened hybrid": -5.4, "r²SCAN+rVV10": -5.08, "rev-vdW-DF2": -5.08, "r²SCAN+rVV10 with spin–orbit coupling": -4.95}, "static_screening_length_in_r²SCAN+rVV10_Å": 67.6, "carriers_trapped_by_the_perfect_sheet": {"about": "In the same cells and methods, the sheet with no defect was searched for a pair of holes or of electrons that traps itself, from joined atoms and broken bonds, and in HSE06 for a single carrier, from a few distortions. A positive depth means that they are lower trapped than in the band, and a negative one that the state is metastable. No barrier to trapping was calculated, and none of this was checked against a measurement.", "states": [{"carriers": "an electron", "structure_in_HSE06": "No bond is made or broken. The largest moment is 0.78 μB, on Mo.", "transition": "(0/-1)", "below_the_conduction_band_eV": {"HSE06": -0.06, "screened hybrid": 0.02}}, {"carriers": "two electrons", "structure_in_HSE06": "No bond is made or broken. The largest moment is 0.80 μB, on Mo.", "transition": "(0/-2)", "below_the_conduction_band_eV": {"HSE06": -0.33, "screened hybrid": -0.24}}]}, "formation_energy_eV_per_formula_unit": {"HSE06": -1.0, "r²SCAN+rVV10": -0.66, "rev-vdW-DF2": -0.53}}, "formation_energy_when_neutral_eV": {"caution": "Some of these results are doubtful; see the notes after them.", "from fcc Al": {"HSE06": 2.08, "r²SCAN+rVV10": 2.27, "rev-vdW-DF2": 1.96}, "notes_on_the_results": {"caution": ["In rev-vdW-DF2 a carrier spreads over the cell, unlike in HSE06."]}}, "energy_released_as_the_free_neutral_atom_joins_the_sheet_eV": {"HSE06": 1.34, "r²SCAN+rVV10": 1.47, "rev-vdW-DF2": 1.39}, "charge_with_the_Fermi_level_at_mid_gap": {"HSE06": "+1", "screened hybrid": "+1", "r²SCAN+rVV10": "+1", "rev-vdW-DF2": "+1"}, "charges_stable_within_the_gap": {"HSE06": [1, 0, -1], "screened hybrid": [1, 0, -1]}, "charge_transition_levels": [{"transition": "(+1/0)", "caution": "Some of these results are doubtful; see the notes after them.", "from_the_vacuum_eV": {"HSE06": -4.29, "screened hybrid": -4.22, "r²SCAN+rVV10": -4.27, "rev-vdW-DF2": -4.28, "r²SCAN+rVV10 with spin–orbit coupling": -4.25}, "above_the_valence_band_eV": {"HSE06": 0.92, "screened hybrid": 1.18, "r²SCAN+rVV10": 0.81, "rev-vdW-DF2": 0.8, "r²SCAN+rVV10 with spin–orbit coupling": 0.69}, "below_the_conduction_band_eV": {"HSE06": 0.65, "screened hybrid": 0.73, "r²SCAN+rVV10": 0.37, "rev-vdW-DF2": 0.31, "r²SCAN+rVV10 with spin–orbit coupling": 0.35}, "notes_on_the_results": {"caution": ["In rev-vdW-DF2 a carrier spreads over the cell, unlike in HSE06."]}}, {"transition": "(0/-1)", "from_the_vacuum_eV": {"HSE06": -3.76, "screened hybrid": -3.68, "r²SCAN+rVV10": -3.73, "r²SCAN+rVV10 with spin–orbit coupling": -3.72}, "above_the_valence_band_eV": {"HSE06": 1.46, "screened hybrid": 1.72, "r²SCAN+rVV10": 1.34, "r²SCAN+rVV10 with spin–orbit coupling": 1.23}, "below_the_conduction_band_eV": {"HSE06": 0.11, "screened hybrid": 0.18, "r²SCAN+rVV10": -0.17, "r²SCAN+rVV10 with spin–orbit coupling": -0.19}, "notes_on_the_results": {"caution": ["In HSE06 and the screened hybrid the perfect sheet's own level for trapped electrons is deeper than this one or within 0.2 eV of it, so in this step the defect holds them little better, if at all. At the charge -1, r²SCAN+rVV10 has another shape or spin than HSE06, and rev-vdW-DF2 starts from that."]}}], "agreement_of_the_methods": "HSE06, r²SCAN+rVV10 and rev-vdW-DF2 agree on the sign of the formation energy from the elements, and span 0.31 eV, or 14% of the largest. HSE06, screened hybrid, r²SCAN+rVV10 and rev-vdW-DF2 agree on its charge at mid-gap. From the vacuum, the 4 functionals' (+1/0) levels span 0.07 eV, or 4% of HSE06's gap. From the vacuum, the 3 functionals' (0/-1) levels span 0.08 eV, or 5% of HSE06's gap.", "states": [{"charge": 1, "method": "HSE06", "net_spin_μB": 0, "structure": "One Al lies 2.06 Å beyond the sheet's outer plane of atoms, in line with a site of Mo along the normal, with 3 Te at 2.94 Å.", "Bader_charges_e": ["Al +0.75"], "one_electron_levels_in_the_gap_eV": {"HSE06": [], "r²SCAN+rVV10 with spin–orbit coupling": []}, "charge_correction_eV": 0.71, "nearest_atoms": ["Al 0.00 0.00 3.89", "Te 0.00 2.09 1.82", "Te 1.81 -1.05 1.82", "Te -1.81 -1.05 1.82", "Mo 0.00 0.00 0.10"]}, {"charge": 0, "method": "HSE06", "net_spin_μB": 1, "structure": "One Al lies 1.95 Å beyond the sheet's outer plane of atoms, in line with a site of Mo along the normal, with 3 Te at 2.86 and 2.92 (×2) Å.", "largest_moments_μB": ["Mo 0.77", "Mo 0.76", "Mo -0.46", "Mo -0.09", "Mo -0.09", "Mo -0.06", "Mo -0.06"], "Bader_charges_e": ["Al +0.74"], "one_electron_levels_in_the_gap_eV": {"HSE06": ["0.56: up, filled, 70% on Mo, 30% on Te", "0.14: down, filled, 70% on Mo, 29% on Te", "1.49: down, empty, 80% on Mo, 18% on Te"], "r²SCAN+rVV10 with spin–orbit coupling": ["0.66: filled"]}, "nearest_atoms": ["Al 0.00 0.00 3.78", "Te 1.74 -1.01 1.76", "Te -0.10 2.16 1.83", "Te -1.93 -1.00 1.83", "Mo -0.13 0.07 0.11"], "next_states_found": [{"higher_by_eV": {"HSE06": 0.13}, "net_spin_μB": 1, "structure": "One Al lies 2.07 Å beyond the sheet's outer plane of atoms, in line with a site of Mo along the normal, with 3 Te at 2.95 Å."}]}, {"charge": -1, "method": "HSE06", "net_spin_μB": 0, "structure": "One Al lies 1.90 Å beyond the sheet's outer plane of atoms, in line with a site of Mo along the normal, with 3 Te at 2.84, 2.87 and 2.94 Å.", "largest_moments_μB": ["Mo 0.96", "Mo -0.86", "Mo 0.81", "Mo -0.54", "Mo -0.54", "Mo -0.16", "Mo 0.10"], "Bader_charges_e": ["Al +0.71"], "one_electron_levels_in_the_gap_eV": {"HSE06": ["0.17: up, filled, 70% on Mo, 29% on Te", "0.55: up, filled, 69% on Mo, 30% on Te", "0.17: down, filled, 69% on Mo, 30% on Te", "0.67: down, filled, 70% on Mo, 27% on Te"], "r²SCAN+rVV10 with spin–orbit coupling": ["0.19: filled", "0.66 (×2): filled"]}, "charge_correction_eV": 0.63, "nearest_atoms": ["Al 0.00 0.00 3.74", "Te -1.75 -0.96 1.71", "Te 1.83 -0.97 1.75", "Te 0.06 2.30 1.91", "Mo 0.06 0.31 0.10"], "next_states_found": [{"higher_by_eV": {"HSE06": 0.0}, "net_spin_μB": 2, "structure": "One Al lies 1.91 Å beyond the sheet's outer plane of atoms, in line with a site of Mo along the normal, with 3 Te at 2.83, 2.88 and 2.95 Å. Its moments are opposed (a broken-symmetry state), so this isn't a true gap between multiplets."}, {"higher_by_eV": {"HSE06": 0.33}, "net_spin_μB": 0, "structure": "One Al lies 1.87 Å beyond the sheet's outer plane of atoms, in line with a site of Mo along the normal, with 3 Te at 2.84, 2.87 and 2.90 Å."}]}], "run_times": ["r²SCAN+rVV10 single point in our DFT code (36 atoms): 14 s on 4 vCPUs (AMD EPYC).", "r²SCAN+rVV10 rough relaxations of the search, up to eight in turn, in our DFT code, 16 runs (37 atoms): 22 to 7,816 s each on 4 vCPUs (AMD EPYC, Intel Xeon).", "relaxations with a learned potential, and not DFT (37 atoms): 8 s on one shared H100.", "relaxations with the learned potential PET-MAD, and not DFT (37 atoms): 58 s on 16 vCPUs (AMD EPYC).", "r²SCAN+rVV10 single point in our DFT code, 6 runs (108 to 109 atoms): 43 to 272 s each on 16 vCPUs (AMD EPYC, Intel Xeon).", "r²SCAN+rVV10 relaxation in our DFT code, 14 runs (109 atoms): 60 to 4,960 s each on 16 vCPUs (AMD EPYC, Intel Xeon).", "HSE06 single point in our DFT code (108 atoms): 14 s on one H100.", "HSE06 relaxation in our DFT code, 8 runs (109 atoms): 12 to 33 s each on one H200.", "HSE06 relaxation in our DFT code, 7 runs (109 atoms): 21 to 35 s each on one H100.", "HSE06 search for a lower electronic state in our DFT code, 3 runs (109 atoms): 48 to 58 s each on one H200.", "r²SCAN+rVV10 search for a lower electronic state in our DFT code, 5 runs (109 atoms): 397 to 1,171 s each on 16 vCPUs (AMD EPYC, Intel Xeon).", "screened hybrid single point in our DFT code (108 atoms): 31 s on one H200.", "screened hybrid single point with a search for a lower electronic state in our DFT code, 3 runs (109 atoms): 53 to 147 s each on one H200.", "rev-vdW-DF2 single point in our DFT code (108 atoms): 26 s on 16 vCPUs (AMD EPYC).", "rev-vdW-DF2 relaxation with a search for a lower electronic state in our DFT code, 4 runs (109 atoms): 60 to 454 s each on 16 vCPUs (AMD EPYC, Intel Xeon).", "r²SCAN+rVV10 spin–orbit single point in our DFT code (108 atoms): 15 s on one H200.", "r²SCAN+rVV10 spin–orbit single point with a search for a lower electronic state in our DFT code, 3 runs (109 atoms): 25 to 58 s each on one H200.", "HSE06 search for a lower electronic state in our DFT code (109 atoms): 56 s on one H100.", "screened hybrid single point with a search for a lower electronic state in our DFT code (109 atoms): 165 s on one H100.", "r²SCAN+rVV10 spin–orbit single point with a search for a lower electronic state in our DFT code (109 atoms): 61 s on one H100."]}